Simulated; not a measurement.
{"film": "amorphous Si₃N₄", "guest": "Cr", "charge": "0", "method": "Plane-wave PAW DFT in our DFT code, at Γ, in fixed periodic cells with one added atom of the guest. Many starts were proposed by a learned potential, and r²SCAN found every structure here, with a cutoff of 330 eV, coarse grids and a held total spin. Energies are single points at those structures, with a free spin and the program's search for lower electronic states, in r²SCAN, r²SCAN+rVV10 and PBEsol at 570 eV, and in HSE06 and DD-PBE0 at 510 eV. (The cutoffs are smooth, and the program's warnings quote their upper ends, 10% higher.) Another method may prefer another site, spin or path than r²SCAN's. DD-PBE0 is PBE0 with 1/ε∞ of exact exchange, here 0.24. A full shell with a wide gap was tested for a magnetic state only in r²SCAN. There is no spin–orbit coupling, and no thermal or zero-point term. A cell's highest filled and lowest empty Kohn–Sham levels are given where they lie at the guest, shifted for its images, which can put them outside the gap.", "cells": "The film is modelled by 6 periodic cells, with no surface, which were chosen from 32 for a low energy, a wide gap and few dangling bonds. First learned NEP potentials quenched them from the melt at a median rate of about 20 K/ps and a chosen density, with springs against gas molecules, and the learned PET-MAD-S 1.6 annealed those. r²SCAN, in an earlier build of our DFT code, then aged each by keeping whichever of over 100 local disturbances lowered it, and r²SCAN+rVV10 relaxed it to zero stress. This record uses 4 of them.", "check_against_measurements": "This film and charge haven't been checked. In the method's main check, which it missed, singly charged ions' barriers in SiO₂ and As₂Se₃ were about a quarter too low. Six looser comparisons were from 56% too low to 31% too high, and four disputed or doubtful measurements were missed by factors of 2 to 9.", "known_errors": "Cells' barriers scatter by a median 21% of their mean. A missed chain leaves a barrier too high, and a missed site too low. Searched twice as hard from another seed, 11 barriers under 2.8 eV moved by a mean of 7% (37% at worst). Higher ones are usually too high: 11 moved by a mean of 12% (39% at worst), mostly downwards. The RPA, at r²SCAN's structures, differed from 113 full shells' barriers by a mean of 4%, and VASP's r²SCAN from 14 barriers by 1%. In cells four times as large, 9 barriers at charge +1 moved by a mean of 1.4%, and 3 other saddles weren't found again. Real films have rarer and deeper traps, and other defects, than a few small cells do.", "film_alone": {"atoms_in_a_cell": {"N": 64, "Si": 48}, "density_g_per_cm3": 3.08, "r²SCAN_permittivity_at_Γ_as_a_median_of_three_cells": {"static": 8.44, "optical": 4.11}, "gap_at_Γ_eV": {"r²SCAN": 3.44, "r²SCAN+rVV10": 3.4, "PBEsol": 2.91, "HSE06": 4.31, "DD-PBE0": 4.98}, "flaws_summed_over_these_cells": {"N with 4 bonds": 14, "N with 2 bonds": 8, "Si with 5 bonds": 6}}, "definitions": "A cell's barrier is the highest top on the lowest chain of hops found that takes the guest from its lowest site to a site at least 10 Å away, and counts from the lowest site. The search, in r²SCAN, pulled the guest from the low sites in many directions, ran elastic bands between some of them, converged the saddles that mattered, and relaxed to both sides of each. The other methods were run only at the first site and r²SCAN's one or two highest tops, so they can miss their own highest. It's that atom's own barrier, with no field and no other defect. The charge is the whole cell's, and the barrier has no correction for its images. The film's strain energy is that of its atoms as they stand, with the guest taken away, over the untouched film. Its lasting change compares the last site with the first, each emptied and relaxed. Two of the film's atoms count as bonded up to 0.33 Å over their covalent radii's sum, unless both are Si, Ge, B or P and they share two or more N, O or C neighbours. A bond is listed as broken or made only if their distance also changes by over 0.5 Å, and a metal's contacts with metals, Si or Ge aren't listed.", "this_charge's_mean_energy_over_the_stablest_at_mid-gap_eV": {"r²SCAN": 0.0, "HSE06": 0.0}, "methods_spread_percent_of_r²SCAN's": 9, "methods_agree_on_the_cells'_order": true, "by_cell": {"cell 1": {"search": "5 paths that a learned potential proposed, 1042 pulls (314 of them drawing together atoms of the film that had lost a bond) and 23 bands met 247 sites and 66 converged saddles, in 31,991 force calls, of which the last 4,921 gained little or nothing.", "r²SCAN": {"lowest_site": {"film's_bonds_changed": {"broken": {"Si–N": 8}, "made": {"Si–N": 8, "Si–Si": 1}}, "neighbours_Å": "N 2.00, N 2.04, N 2.11, N 2.34", "guest's_Bader_charge_e": 1.34, "cell's_moment_μB": 4.0, "guest's_Hirshfeld_moment_μB": 3.61, "highest_filled_level": {"over_the_film's_valence_edge_eV": 0.7, "share_on_the_guest": 0.71}, "film's_strain_energy_eV": 5.02, "atoms_within_3.6_Å_of_the_guest_xyz": "N 1.90 -0.10 -0.63; N 0.43 1.97 0.29; N -2.00 0.20 0.62; N -0.80 -2.19 0.00; Si -2.17 -1.45 0.89; N -0.46 -0.83 -2.65; Si -0.95 -2.19 -1.75; Si 3.01 -0.46 0.54; Si 0.74 2.72 -1.39; Si -0.69 2.69 1.56; Si 2.40 0.45 -2.15; Si 2.24 2.34 0.67; N 1.18 1.61 -2.66; Si -3.14 1.31 0.10; N 0.27 -0.51 3.37; N 2.53 -1.65 1.73"}, "highest_top": {"distance_from_the_lowest_site_Å": 1.6, "film's_bonds_changed_since_then": {"broken": {"Si–N": 9, "Si–Si": 1}, "made": {"Si–N": 8}}, "neighbours_Å": "N 2.03, N 2.23, Si 2.32, N 2.49", "guest's_Bader_charge_e": 0.9, "cell's_moment_μB": 4.0, "guest's_Hirshfeld_moment_μB": 4.1, "highest_filled_level": {"over_the_film's_valence_edge_eV": 0.93, "share_on_the_guest": 0.65}, "film's_strain_energy_eV": 2.67, "atoms_within_3.6_Å_of_the_guest_xyz": "N 0.01 -0.24 2.01; N 1.09 -0.46 -1.89; Si -0.50 0.48 -2.21; N -2.11 0.42 -1.25; Si 1.49 -1.18 1.83; N 0.16 1.99 -1.76; N 2.21 -1.53 0.25; Si 2.57 -0.32 -0.97; Si -2.46 -1.24 -0.84; Si -1.58 -1.03 2.19; N -1.22 -2.11 -1.67; N -2.38 -1.65 0.82; N 2.86 1.32 -0.38; Si 1.71 2.50 -1.00; Si -0.72 1.12 2.90; N -0.96 2.56 1.98"}, "hops": [{"top_eV": 2.7, "top_is": "the highest point of a pull or a band, as no saddle converged", "neighbours_at_the_top_Å": "N 1.94, N 2.00, N 2.02, N 2.12, Si 2.28, N 2.34, Si 2.43", "next_site_eV": 0.32, "neighbours_there_Å": "N 1.99, N 2.03, N 2.23, Si 2.33", "guest_moves_Å": 1.7, "film's_largest_move_Å": 2.5, "lesser_sites_passed": 5}, {"top_eV": 3.04, "neighbours_at_the_top_Å": "N 1.98, N 2.21, N 2.42, N 2.48, Si 2.58", "next_site_eV": 1.59, "neighbours_there_Å": "N 1.91, N 2.04, N 2.13, N 2.28, Si 2.45, Si 2.52", "guest_moves_Å": 1.1, "film's_largest_move_Å": 1.9, "lesser_sites_passed": 2}, {"neighbours_at_the_top_Å": "N 2.03, N 2.23, Si 2.32, N 2.49", "next_site_eV": 1.43, "neighbours_there_Å": "N 2.08, N 2.12, N 2.33, N 2.38", "guest_moves_Å": 5.0, "film's_largest_move_Å": 0.6, "lesser_sites_passed": 2}, {"top_eV": 3.01, "top_is": "the highest point of a pull or a band, as no saddle converged", "neighbours_at_the_top_Å": "N 2.00, N 2.09, N 2.16, N 2.36", "next_site_eV": 1.28, "neighbours_there_Å": "N 2.02, N 2.14, N 2.21, N 2.22, N 2.42", "guest_moves_Å": 5.4, "film's_largest_move_Å": 1.2, "lesser_sites_passed": 7}, {"top_eV": 2.24, "neighbours_at_the_top_Å": "N 1.99, N 2.18, N 2.21, N 2.32, N 2.34, N 2.64", "next_site_eV": 0.89, "neighbours_there_Å": "N 2.04, N 2.14, N 2.20, N 2.22, N 2.49", "guest_moves_Å": 1.2, "film's_largest_move_Å": 1.3, "lesser_sites_passed": 2}, {"top_eV": 3.09, "neighbours_at_the_top_Å": "N 2.10, N 2.14, N 2.37, Si 2.37, Si 2.44, Si 2.50", "next_site_eV": 2.22, "neighbours_there_Å": "N 2.02, N 2.12, N 2.27, N 2.42, Si 2.52, N 2.64, Si 2.89", "guest_moves_Å": 3.4, "film's_largest_move_Å": 0.8, "lesser_sites_passed": 1}], "film's_bonds_changed_at_the_end": {"broken": {"Si–N": 8, "Si–Si": 1}, "made": {"Si–N": 8}}, "lasting_change_in_the_film_eV": 0.45}}, "cell 2": {"search": "13 paths that a learned potential proposed, 703 pulls (155 of them drawing together atoms of the film that had lost a bond) and 20 bands met 197 sites and 71 converged saddles, in 21,131 force calls, of which the last 7,575 gained little or nothing.", "r²SCAN": {"lowest_site": {"film's_bonds_changed": {"broken": {"Si–N": 2}, "made": {"Si–Si": 1}}, "neighbours_Å": "N 1.93, N 1.96, N 2.03, N 2.19", "guest's_Bader_charge_e": 1.31, "cell's_moment_μB": 4.0, "guest's_Hirshfeld_moment_μB": 3.41, "highest_filled_level": {"over_the_film's_valence_edge_eV": 1.15, "share_on_the_guest": 0.63}, "film's_strain_energy_eV": 5.01, "atoms_within_3.6_Å_of_the_guest_xyz": "N -1.64 -0.85 0.54; N 1.60 0.66 -0.91; N -1.11 0.51 -1.62; N 1.20 0.07 1.83; Si 1.34 2.22 -0.39; N 0.05 -2.63 -0.71; Si -1.67 -2.13 -0.51; N -0.26 2.90 -0.56; Si -1.46 2.15 -1.58; Si -2.60 -0.09 1.62; Si 0.03 -0.01 3.14; Si -1.23 -0.59 -2.83; Si 2.56 -1.02 1.56; Si 3.02 -0.17 -1.10; Si 1.15 -2.20 -2.06; N 1.69 2.78 1.26; N 0.30 -1.29 -3.23; N -1.66 -0.07 3.08; Si 1.78 1.70 2.51; N 2.31 -2.57 0.82"}, "highest_top": {"distance_from_the_lowest_site_Å": 6.4, "film's_bonds_changed_since_then": {"broken": {"Si–N": 2}, "made": {"Si–N": 2, "Si–Si": 1}}, "neighbours_Å": "N 1.96, N 1.98, N 2.02, N 2.25, Si 2.34, N 2.63", "cell's_moment_μB": 4.0, "guest's_Hirshfeld_moment_μB": 3.3, "highest_filled_level": {"over_the_film's_valence_edge_eV": 0.82, "share_on_the_guest": 0.58}, "lowest_empty_level": {"over_the_film's_valence_edge_eV": 2.58, "share_on_the_guest": 0.53}, "film's_strain_energy_eV": 6.19, "atoms_within_3.6_Å_of_the_guest_xyz": "N -0.37 -1.58 -1.10; N 0.32 -0.46 1.90; N 0.37 0.95 -1.75; N -1.08 1.94 0.36; Si -0.26 1.21 1.98; Si -0.70 -0.31 -2.32; N 2.62 0.22 0.16; Si -0.05 2.50 -1.03; Si 2.14 1.13 -1.29; Si 1.28 -1.93 1.88; Si -1.82 -2.35 -0.39; N -2.84 -0.96 0.05; N 1.15 2.13 1.94; N 1.46 -2.87 0.34; Si 2.53 1.05 1.77; N 1.65 2.83 -0.85; Si 0.57 -2.46 -2.36; N -2.38 -0.24 -2.60"}, "hops": [{"top_eV": 3.29, "neighbours_at_the_top_Å": "N 2.06, N 2.15, N 2.16, N 2.17, N 2.29, Si 2.51, N 2.55", "next_site_eV": 1.36, "neighbours_there_Å": "N 2.08, N 2.14, N 2.19, N 2.40, N 2.41, N 2.46, Si 2.53", "guest_moves_Å": 4.4, "film's_largest_move_Å": 1.2, "lesser_sites_passed": 4}, {"top_eV": 3.54, "neighbours_at_the_top_Å": "N 1.96, N 1.98, N 2.02, N 2.25, Si 2.34, N 2.63", "next_site_eV": 1.65, "neighbours_there_Å": "N 1.90, N 2.04, N 2.04, N 2.12, N 2.19", "guest_moves_Å": 3.8, "film's_largest_move_Å": 0.4, "lesser_sites_passed": 2}, {"top_eV": 3.02, "neighbours_at_the_top_Å": "N 2.02, N 2.11, N 2.15, Si 2.37, N 2.40, N 2.46", "next_site_eV": 1.05, "neighbours_there_Å": "N 2.00, N 2.05, N 2.14, Si 2.29, N 2.31", "guest_moves_Å": 2.8, "film's_largest_move_Å": 1.2, "lesser_sites_passed": 5}, {"top_eV": 3.11, "neighbours_at_the_top_Å": "N 2.02, Si 2.20, N 2.27, N 2.28, N 2.30, N 2.42, Si 2.66, Si 2.66", "next_site_eV": 1.63, "neighbours_there_Å": "N 2.01, N 2.05, N 2.05, N 2.06, Si 2.36, N 2.63", "guest_moves_Å": 3.2, "film's_largest_move_Å": 0.6, "lesser_sites_passed": 2}, {"top_eV": 3.11, "neighbours_at_the_top_Å": "N 2.14, N 2.19, Si 2.25, N 2.27, N 2.31, Si 2.49, Si 2.56", "next_site_eV": 1.39, "neighbours_there_Å": "N 2.00, N 2.14, N 2.17, Si 2.39, N 2.60", "guest_moves_Å": 3.5, "film's_largest_move_Å": 0.7, "lesser_sites_passed": 2}, {"top_eV": 3.47, "neighbours_at_the_top_Å": "N 2.13, N 2.15, N 2.20, N 2.30, Si 2.34, Si 2.46", "next_site_eV": 1.04, "neighbours_there_Å": "N 2.00, N 2.14, N 2.29, N 2.32, Si 2.35, Si 2.47", "guest_moves_Å": 4.7, "film's_largest_move_Å": 0.9, "lesser_sites_passed": 3}], "film's_bonds_changed_at_the_end": {"broken": {"Si–N": 1, "Si–Si": 1}, "made": {"Si–N": 2}}, "lasting_change_in_the_film_eV": 0.0}}, "cell 3": {"search": "13 paths that a learned potential proposed, 556 pulls (147 of them drawing together atoms of the film that had lost a bond) and 18 bands met 210 sites and 71 converged saddles, in 18,634 force calls, of which the last 7,513 gained little or nothing.", "r²SCAN": {"lowest_site": {"film's_bonds_changed": {"broken": {"Si–N": 1}, "made": {"Si–Si": 1}}, "neighbours_Å": "N 2.04, N 2.12, N 2.31, N 2.51", "guest's_Bader_charge_e": 1.31, "cell's_moment_μB": 4.0, "guest's_Hirshfeld_moment_μB": 3.67, "lowest_empty_level": {"over_the_film's_valence_edge_eV": 2.11, "share_on_the_guest": 0.66}, "film's_strain_energy_eV": 4.6, "atoms_within_3.6_Å_of_the_guest_xyz": "N -1.81 -0.93 -0.11; N -0.18 -0.19 -2.10; N -0.34 0.08 2.28; N 1.85 -1.15 1.23; Si 0.61 -1.40 2.29; Si -1.33 -2.51 -0.19; N -0.65 2.12 -2.01; Si -3.05 0.19 -0.21; Si -1.58 0.77 -2.55; Si 0.31 -1.80 -2.53; N -2.66 1.19 1.18; N -0.24 -2.83 1.38; Si 0.79 1.32 -2.81; Si -2.15 0.28 2.55; Si 0.62 1.57 2.92; N 1.89 -1.98 -2.06; N 2.23 1.75 -2.00; N -0.63 -2.97 -1.70"}, "highest_top": {"distance_from_the_lowest_site_Å": 5.3, "film's_bonds_changed_since_then": "none", "neighbours_Å": "N 2.04, N 2.07, N 2.11, N 2.15, Si 2.48, N 2.50, Si 2.50, Si 2.55", "guest's_Bader_charge_e": 1.29, "cell's_moment_μB": 4.0, "guest's_Hirshfeld_moment_μB": 3.39, "lowest_empty_level": {"over_the_film's_valence_edge_eV": 1.92, "share_on_the_guest": 0.65}, "film's_strain_energy_eV": 5.82, "atoms_within_3.6_Å_of_the_guest_xyz": "N 0.81 0.14 1.86; N -0.56 -0.99 -1.73; N 1.91 -0.60 -0.67; N -1.88 0.92 -0.47; Si -2.15 -0.78 -0.95; N 0.56 2.42 0.27; Si 0.84 -2.03 -1.19; Si -0.73 2.27 -0.88; Si 2.34 -0.27 1.02; N 0.45 -2.64 0.38; Si 0.45 1.88 1.94; N -2.23 -1.75 0.45; N -0.10 1.87 -2.43; Si -0.47 0.26 -3.07; Si -1.20 -3.06 0.91; N -1.20 2.00 2.65"}, "hops": [{"top_eV": 3.57, "neighbours_at_the_top_Å": "N 1.96, N 2.17, N 2.21, Si 2.48, N 2.49, N 2.69", "next_site_eV": 1.83, "neighbours_there_Å": "N 1.97, N 1.99, N 2.19, N 2.20, N 2.67", "guest_moves_Å": 3.3, "film's_largest_move_Å": 2.8, "lesser_sites_passed": 5}, {"top_eV": 3.68, "neighbours_at_the_top_Å": "N 1.99, N 2.07, N 2.10, Si 2.48, N 2.56", "next_site_eV": 1.83, "neighbours_there_Å": "N 2.06, N 2.14, N 2.22, Si 2.25, N 2.35", "guest_moves_Å": 5.4, "film's_largest_move_Å": 2.8, "lesser_sites_passed": 8}, {"top_eV": 3.74, "top_is": "the highest point of a pull or a band, as no saddle converged", "neighbours_at_the_top_Å": "N 1.98, N 2.22, N 2.23, Si 2.34, N 2.34, Si 2.51, N 2.68", "next_site_eV": 2.24, "neighbours_there_Å": "N 2.10, N 2.11, Si 2.21, N 2.23, N 2.46, N 2.61", "guest_moves_Å": 3.3, "film's_largest_move_Å": 0.8, "lesser_sites_passed": 3}, {"top_eV": 3.88, "neighbours_at_the_top_Å": "N 1.98, Si 2.11, Si 2.28, N 2.32, N 2.32, N 2.37, N 2.44, N 2.47, Si 2.62, Si 2.77", "next_site_eV": 2.0, "neighbours_there_Å": "N 1.98, N 2.01, N 2.19, Si 2.21, N 2.36", "guest_moves_Å": 2.4, "film's_largest_move_Å": 0.5}, {"top_eV": 3.96, "neighbours_at_the_top_Å": "N 2.04, N 2.07, N 2.11, N 2.15, Si 2.48, N 2.50, Si 2.50, Si 2.55", "next_site_eV": 1.62, "neighbours_there_Å": "N 2.10, N 2.13, N 2.15, N 2.20, Si 2.57, N 2.59", "guest_moves_Å": 7.9, "film's_largest_move_Å": 0.4, "lesser_sites_passed": 8}, {"top_eV": 2.99, "top_is": "the highest point of a pull or a band, as no saddle converged", "neighbours_at_the_top_Å": "N 2.24, N 2.28, N 2.40, N 2.45, Si 2.61, N 2.65, Si 2.84", "next_site_eV": 1.97, "neighbours_there_Å": "N 2.03, N 2.20, N 2.32, N 2.34, N 2.51", "guest_moves_Å": 3.3, "film's_largest_move_Å": 0.4, "lesser_sites_passed": 1}], "film's_bonds_changed_at_the_end": {"broken": {"Si–Si": 1}}, "lasting_change_in_the_film_eV": 0.0}}, "cell 4": {"search": "11 paths that a learned potential proposed, 999 pulls (263 of them drawing together atoms of the film that had lost a bond) and 20 bands met 311 sites and 76 converged saddles, in 32,046 force calls, of which the last 6,698 gained little or nothing.", "r²SCAN": {"lowest_site": {"film's_bonds_changed": {"broken": {"Si–N": 7}, "made": {"Si–N": 7, "Si–Si": 1}}, "neighbours_Å": "N 1.98, N 2.02, N 2.04, N 2.24", "guest's_Bader_charge_e": 1.3, "cell's_moment_μB": 4.0, "guest's_Hirshfeld_moment_μB": 3.56, "highest_filled_level": {"over_the_film's_valence_edge_eV": 0.35, "share_on_the_guest": 0.69}, "film's_strain_energy_eV": 3.32, "atoms_within_3.6_Å_of_the_guest_xyz": "N -0.34 -1.87 -0.53; N 0.37 1.97 0.24; N -1.24 -0.51 1.54; N 1.12 0.50 -1.88; Si -1.20 -2.09 0.99; Si 1.62 1.95 -1.03; Si -0.42 0.59 -2.80; N -1.39 1.72 -1.87; N 0.87 0.83 2.70; Si 0.61 2.33 1.90; Si -0.59 -0.05 3.04; Si -0.56 2.94 -0.88; Si -1.18 -2.32 -2.02; Si 0.83 -3.16 -0.99; Si 2.33 -0.68 -2.51; N -0.87 -1.09 -3.21"}, "highest_top": {"distance_from_the_lowest_site_Å": 7.6, "film's_bonds_changed_since_then": {"broken": {"Si–N": 7, "Si–Si": 1}, "made": {"Si–N": 6}}, "neighbours_Å": "N 2.01, N 2.05, N 2.11, N 2.20, N 2.37, Si 2.40, Si 2.64", "guest's_Bader_charge_e": 1.31, "cell's_moment_μB": 4.0, "guest's_Hirshfeld_moment_μB": 3.32, "lowest_empty_level": {"over_the_film's_valence_edge_eV": 2.05, "share_on_the_guest": 0.64}, "film's_strain_energy_eV": 5.59, "atoms_within_3.6_Å_of_the_guest_xyz": "N 1.17 1.61 0.31; N -1.30 1.02 1.21; N -0.75 0.21 -1.96; N 1.40 -0.43 -1.64; N -0.41 -1.58 1.72; Si 0.02 -1.46 -1.91; Si -0.25 2.38 1.02; Si -2.02 -1.10 1.31; N 0.26 -2.62 -0.71; N 1.78 -0.09 2.27; Si 2.54 0.97 1.19; Si 0.76 0.80 -2.76; Si 0.29 -0.50 3.02; Si 0.57 -2.88 0.96; Si 1.13 2.85 -0.88; N -0.60 3.25 -0.45; N -2.92 -1.77 0.10; Si 3.11 -0.34 -1.49; N 3.55 0.06 0.12; Si -2.20 0.64 -2.73; Si -2.03 1.02 2.75"}, "hops": [{"top_eV": 3.78, "top_is": "the highest point of a pull or a band, as no saddle converged", "neighbours_at_the_top_Å": "N 1.94, N 2.17, N 2.23, N 2.30, N 2.63", "next_site_eV": 1.3, "neighbours_there_Å": "N 1.96, N 2.16, N 2.21, N 2.33, N 2.68", "guest_moves_Å": 1.5, "film's_largest_move_Å": 1.6, "lesser_sites_passed": 2}, {"top_eV": 4.44, "neighbours_at_the_top_Å": "N 2.10, N 2.12, N 2.24, N 2.50, N 2.59", "next_site_eV": 0.6, "neighbours_there_Å": "N 2.07, N 2.12, N 2.20, Si 2.48", "guest_moves_Å": 6.4, "film's_largest_move_Å": 0.9, "lesser_sites_passed": 3}, {"top_eV": 3.76, "neighbours_at_the_top_Å": "N 2.07, N 2.10, N 2.29, N 2.57, N 2.68", "next_site_eV": 1.29, "neighbours_there_Å": "N 1.97, N 2.16, N 2.21, N 2.33", "guest_moves_Å": 6.4, "film's_largest_move_Å": 1.4, "lesser_sites_passed": 9}, {"top_eV": 3.96, "top_is": "the highest point of a pull or a band, as no saddle converged", "neighbours_at_the_top_Å": "N 1.96, N 2.16, N 2.35, N 2.60, N 2.66", "next_site_eV": 1.16, "neighbours_there_Å": "N 1.97, N 2.02, N 2.04, N 2.28", "guest_moves_Å": 1.4, "film's_largest_move_Å": 1.4, "lesser_sites_passed": 3}, {"top_eV": 4.04, "top_is": "the highest point of a pull or a band, as no saddle converged", "neighbours_at_the_top_Å": "N 2.04, N 2.39, N 2.58, N 2.67, Si 2.83", "next_site_eV": 1.36, "neighbours_there_Å": "N 1.99, N 2.14, N 2.16, N 2.32", "guest_moves_Å": 5.6, "film's_largest_move_Å": 0.5, "lesser_sites_passed": 1}, {"top_eV": 4.52, "neighbours_at_the_top_Å": "N 2.01, N 2.05, N 2.11, N 2.20, N 2.37, Si 2.40, Si 2.64", "next_site_eV": 2.76, "neighbours_there_Å": "N 2.14, N 2.15, N 2.20, N 2.20, N 2.47", "guest_moves_Å": 9.3, "film's_largest_move_Å": 1.0, "lesser_sites_passed": 9}], "film's_bonds_changed_at_the_end": {"broken": {"Si–N": 9, "Si–Si": 1}, "made": {"Si–N": 7}}, "lasting_change_in_the_film_eV": -2.1}}}, "doubts": ["Some of these results are doubtful; see the notes after them."], "notes_on_the_results": {"doubts": ["At the lowest site in cell 1, the guest binds to or undoes a flaw of the cell's own (N with 2 bonds, N with 4 bonds, Si with 5 bonds), which may hold some of the charge, and may be rarer in a real film.", "At the lowest site in cell 2, the guest binds to or undoes a flaw of the cell's own (N with 2 bonds), which may hold some of the charge, and may be rarer in a real film.", "At the lowest site in cell 3, the guest binds to or undoes a flaw of the cell's own (N with 2 bonds, N with 4 bonds), which may hold some of the charge, and may be rarer in a real film.", "At the lowest site in cell 4, the guest binds to or undoes a flaw of the cell's own (N with 2 bonds, Si with 5 bonds), which may hold some of the charge, and may be rarer in a real film.", "In the single step over the highest top in cell 4, one of the film's atoms moves 0.9 Å, and the guest only 0.1 Å. That may be what frees the guest, or a lower chain may avoid it."]}, "run_times": ["further relaxations at one charge, in r²SCAN at the searches' cutoff, in our DFT code, 4 runs (113 atoms): 97 to 126 s each on one H100.", "a stretch of the search for hops, in r²SCAN at the searches' cutoff, in our DFT code, 10 runs (113 atoms): 635 to 4,238 s each on one H100.", "searches for saddles and their ends with a learned potential, and not DFT, 8 runs (113 atoms): 373 to 600 s each on one shared H100.", "saddles from proposed paths, in r²SCAN at the searches' cutoff, in our DFT code, 4 runs (113 atoms): 131 to 597 s each on one H100.", "bands that could complete a lower chain, in r²SCAN at the searches' cutoff, in our DFT code, 3 runs (113 atoms): 27 to 81 s each on one H100.", "single points in r²SCAN, with the search for lower states, in our DFT code, 14 runs (112 to 113 atoms): 31 to 731 s each on 8 vCPUs (AMD EPYC 9755).", "single points in r²SCAN, then r²SCAN+rVV10, then PBEsol, with the search for lower states, in our DFT code, 11 runs (113 atoms): 126 to 297 s each on 8 vCPUs (AMD EPYC 9755).", "single points in HSE06, then DD-PBE0, with the search for lower states, in our DFT code, 11 runs (113 atoms): 24 to 37 s each on one H100.", "relaxations of the film with the guest taken out, in r²SCAN at the searches' cutoff, in our DFT code, 4 runs (112 atoms): 180 to 209 s each on 4 vCPUs (AMD EPYC 9755)."]}